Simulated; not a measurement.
{"formula": "C8H20Cl4N2Pb", "space_group": "P2_1/c", "property": "point defect", "of": {"defect": "Cl vacancy", "site": ["Cl", "4e", 0.2253, 0.0748, 0.1506]}, "method": {"name": "r²SCAN+rVV10 supercell at one k-point, searched from several starting structures in PBEsol, corrected for its size, and set against HSE06's band edges", "program": "VASP 6.6.1, with our DFT code for the band edges and the permittivity, and pydefect 0.10.1 for the correction", "known_error": "Seven anion vacancies' levels were 0.6 eV from measured ones on average; formation energies were 0.5 eV off for Schottky and Frenkel pairs, nearly all in halides, and a like calculation of neutral oxygen vacancies was 0.8 eV off."}, "notes": ["Only the nearest neighbours are listed, so longer bonds may be left out.", "The remaining notes are on the crystal's structure and ground state.", "Without spin–orbit coupling, the gap in r²SCAN+rVV10 of a halide of Tl or Pb is typically about 10% too narrow.", "With spin–orbit coupling a gap in r²SCAN+rVV10 is usually too narrow, so it needn't be nearer the real one than the gap without."], "caution": "Some of these results are doubtful; see the notes after them.", "values": {"stable_charges": null, "transition_levels": null, "formation_energy_with_fermi_level_at_valence_band_top_eV": null, "formation_energy_with_fermi_level_in_mid_gap_eV": null}, "structure": {"cell": {"a": 12.918, "b": 7.61, "c": 8.031, "beta": 107.19}, "sites": [["N", "4e", 0.1915, 0.0264, 0.5289], ["H", "4e", 0.1252, 0.5235, 0.059], ["H", "4e", 0.178, 0.0255, 0.3956], ["H", "4e", 0.2014, 0.157, 0.5683], ["H", "4e", 0.2682, 0.7165, 0.0946], ["H", "4e", 0.3298, 0.618, 0.4059], ["H", "4e", 0.3404, 0.1006, 0.8361], ["H", "4e", 0.3945, 0.1088, 0.5394], ["H", "4e", 0.4118, 0.6057, 0.9652], ["H", "4e", 0.481, 0.7075, 0.2789], ["H", "4e", 0.4739, 0.5117, 0.6758], ["Pb", "2a", 0, 0, 0], ["C", "4e", 0.2898, 0.5778, 0.1153], ["C", "4e", 0.3492, 0.5379, 0.307], ["C", "4e", 0.3933, 0.5314, 0.0687], ["C", "4e", 0.4562, 0.57, 0.2614], ["Cl", "4e", 0.0433, 0.6917, 0.2179], ["Cl", "4e", 0.2253, 0.0748, 0.1506]], "relaxed_in": "r²SCAN+rVV10", "starting_structure": "a measured one from the Crystallography Open Database"}, "ground_state": {"method": "r²SCAN+rVV10", "program": "our DFT code", "energy_above_hull_meV_per_atom": 116, "magnetic_order": "none"}, "notes_on_the_results": {"notes": ["By its imaginary polar vibration the perfect crystal would distort at 0 K, and these numbers are for the undistorted form.", "Charges from +3 to −1 were calculated, in a supercell of 140 atoms whose images lie 11.1 Å apart. There, at one mean-value k-point, away from Γ, VASP relaxed 16 defect structures with PBEsol, and then, with r²SCAN+rVV10, the best at each charge that the defect held. A relaxation stops, often at its first step in the second functional, once it is predicted to gain under 4 meV more in the first or 8 meV in the second, and that gain is counted. One that runs out of steps may have up to 50 meV left. The size correction (after Kumagai and Oba) uses a static permittivity taken as 4.4 to 8.5 by axis. In our DFT code's perturbation theory with r²SCAN a polar vibration is imaginary, at 24i cm⁻¹, so the crystal has no static permittivity of its own, and that vibration is taken as real and very soft. Of two sites it is on the one that is lowest at a charge of +1, by 0.34 eV in PBEsol. Its other charges were started only there, and on another site its levels may differ.", "The band edges are HSE06's, by our DFT code, 3.9 eV apart. Aligned by the mean electrostatic potential, HSE06's valence-band top lies 0.28 eV below r²SCAN+rVV10's, and its conduction-band bottom 0.18 eV above r²SCAN+rVV10's, whose gap is 3.44 eV with the supercell's settings. These values leave out spin–orbit coupling, which narrows the ground state's gap by 0.84 eV. Unless it is said below, a deep level stays put while those edges move, so its depth changes by that edge's shift.", "The defect's levels aren't settled, since at a charge of +1 and 0 a run didn't finish or didn't settle.", "The study goes on without counting those runs of the defect, so none of the numbers below is settled. As the Fermi level rises through the gap, the defect's charge goes from +1 to −1. (+1/−1) lies 2.57 eV above the valence-band top and 1.33 eV below the conduction-band bottom. It takes more than one electron at once (negative U), and there the charge 0 lies 0.26 eV higher.", "At a charge of +1, its 2 nearest H (at first 2.14 to 2.26 Å away) move by 0.2 to 0.7 Å outwards. At a charge of −1, one H atom nearby moves 2.3 Å, into the empty site, and then has 1 H at 0.74 Å, while one other H atom moves 2.1 Å towards the site.", "Formation energy, not settled: 1.04 eV with the Fermi level in mid-gap (−0.91 eV at the valence-band top and 0.34 eV at the conduction-band bottom), with a chemical potential, counted from the element at 0 K, of −1.92 eV for Cl, in equilibrium with elemental C, N₂ gas at 1000 K and 1 bar, solid CH₄ from the Materials Project and solid NH₄Cl from the Materials Project. By these energies the crystal can't form from Cl₂, H₂ and N₂ at 1000 K and 1 bar (−1.20 eV for Cl, −0.71 eV for H and −1.03 eV for N), so, of the growths that its competing phases allow, the one that needs the least of those gases is taken, whether or not it is the best. Under the conditions that favour it least, it costs 0.72 eV more. Where the energy is below zero, the defect would form until it had moved the Fermi level. These energies put the crystal 116 meV per atom above its competing phases of other formulas, so it is taken as level with them, which narrows the chemical potentials' range or fixes them.", "At a charge of −1 the defect can capture a hole from the valence-band top, which frees 2.31 eV. Its luminescence isn't settled, since its levels aren't, so these numbers are only for information. The atoms then rearrange, by 9.7 amu^½ Å in mass-weighted distance, and give 2.34 eV to phonons, which is more than that, so it gives off no light. Of that relaxation, 0.30 eV is the correction for the cell's size, mostly for the ions' polarisation beyond it. The motion and its forces are only those within the cell. An atom moves by 1.5 Å or more, so that distance is too long if a like site lies nearer. By the forces that set off that motion, the phonons' mean energy is 31 meV, and so the Huang–Rhys factor is 75. The two states' parabolas cross 0.00 eV up, which is the classical barrier to capture without light. Any error in HSE06's gap passes into these energies. This capture is at the level (0/−1), 2.31 eV above the valence-band top and 1.59 eV below the conduction-band bottom. That isn't among the levels above, since the state at a charge of 0 misses being stable by 0.26 eV where it comes nearest. In that state, with one unpaired electron and 73% of the atoms' spin on one Pb, its 2 nearest H (at first 2.14 to 2.26 Å away) move by up to 0.5 Å outwards.", "At a charge of +1, 0 and −1 at least one starting structure didn't settle, or rearranged the whole cell, and is left out."]}, "run_times": {"this_property": ["Our DFT code, r²SCAN single point, 2 runs (70 atoms): 8 s (12 k-points) and 20 s (60 k-points) on 16 vCPUs (AMD EPYC).", "Our DFT code, r²SCAN single point with band energies, 2 runs (70 atoms, 12 k-points): 11 s (bands at 10 k-points) and 22 s (bands at 44 k-points) on 16 vCPUs (AMD EPYC).", "Our DFT code, HSE06 single point with band energies (70 atoms, 12 k-points, bands at 1 k-point): 2.5 min on 32 vCPUs (AMD EPYC).", "Our DFT code, r²SCAN single point with band energies (70 atoms, 24 k-points, bands at 4 k-points): 26 s on 16 vCPUs (Intel Xeon).", "Our DFT code, r²SCAN DFPT Γ-point phonons, permittivity and Born charges with their ground state (70 atoms, 12 k-points, further k-points of its own for the field's response): 2.1 min on 16 vCPUs (AMD EPYC).", "pydefect, finite-size charge corrections, 15 runs: 2 to 4 s each on 4 vCPUs, summing to 44 s.", "Its runs, timed or not, include those on the perfect crystal, and any on an element, but not those behind its hull of competing phases."]}}